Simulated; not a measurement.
{"formula": "CaNbO4", "space_group": "P-1", "property": "surface energy and band edges", "of": {"face": "(0 0 1)", "termination": "2 O, with Ca at 0.89 Å beneath it as cut"}, "method": {"name": "r²SCAN on a slab, with HSE06 for the band edges that are marked so", "program": "dft", "known_error": "In our tests on ten faces, ionisation energies were on average 0.4 eV off in HSE06 and 0.8 in r²SCAN, and up to 1.1 and 1.7 too low (MgO), and seven faces' affinities 0.3 and 0.4 eV off on average, and up to 0.9 and 1.2; the surface energy is untested."}, "notes": ["The band edges given are the crystal's own.", "Broken O–O bonds may be left dangling, and a face that rebonds can have a far lower energy and other band edges.", "The surface stress is rough: in our test on one face of a metal, it went from 0.8 to 1.9 N/m with the mesh and the thickness.", "The cut breaks 7.0 Ca–O (2.32 Å) and 3.5 O–O (1.43 Å) bonds per nm², for the two new faces together.", "The slab is bare and stoichiometric. A learned potential (PET-OMat) chose its cut and starting positions, from which r²SCAN relaxed it, with its middle held. A reconstruction may have been missed.", "The remaining notes are on the crystal's structure and ground state.", "In a wide-gap oxide of Ti, V, Nb, Ta, Mo or W, the gap in r²SCAN is typically 0 to 15% below the measured edge of absorption, by our tests."], "caution": "Some of these results are doubtful; see the notes after them.", "structure": {"cell": {"a": 5.289, "b": 5.408, "c": 6.408, "alpha": 70.84, "beta": 78.31, "gamma": 83.44}, "sites": [["Ca", "2i", 0.2029, 0.4249, 0.235], ["Nb", "2i", 0.2723, 0.0827, 0.8496], ["O", "2i", 0.0158, 0.8058, 0.9269], ["O", "2i", 0.1766, 0.3476, 0.6175], ["O", "2i", 0.4873, 0.0544, 0.3848], ["O", "2i", 0.4966, 0.7532, 0.041]], "relaxed_in": "r²SCAN", "starting_structure": "a calculated one from the Alexandria database", "slab": {"atoms": 36, "thickness_A": 17.9, "surface_cell": {"a": 5.29, "b": 5.41, "gamma": 83.4}}}, "values": {"surface_energy_J_per_m2": 1.04, "ionisation_energy_eV": 7.88, "electron_affinity_eV": 4.35, "ionisation_energy_hse06_eV": 9.01, "electron_affinity_hse06_eV": 4.31, "work_function_eV": 7.82, "gap_at_face_eV": 0.0, "tensile_surface_stress_averaged_over_directions_N_per_m": 0.2, "outer_atoms_move_out_from_slab_middle_A": {"O": -0.06}}, "ground_state": {"method": "r²SCAN", "program": "dft", "energy_above_hull_meV_per_atom": 67, "magnetic_order": "none"}, "notes_on_the_results": {"notes": ["The surface energy isn't converged with thickness: a thinner slab gives 0.95 J/m².", "The face has states of its own at the Fermi level. Moments or a larger reconstruction could open a gap and lower the energy.", "HSE06 was run on a mesh that is coarse for a slab with no gap, so its band edges are less sure.", "The surface stress isn't converged with thickness: a thinner slab gives -0.2 N/m."]}, "run_times": {"this_property": ["The learned potential PET-OMat, first guess at the structure, which DFT may not use (12 atoms): 11 s on 4 vCPUs (AMD EPYC).", "The learned potential PET-OMat, screening and relaxations of candidate slabs, 3 runs (at most 128 atoms): from 70 s (1 face) to 7.8 min (14 faces) on 16 vCPUs (AMD EPYC), summing to 11 min.", "r²SCAN relaxation in a fixed cell, 7 runs (cell with vacuum): from 11 s (24 atoms, 9 k-points, 7 steps) to 49 s (36 atoms, 49 k-points, 5 steps) on 16 vCPUs (AMD EPYC), summing to 3.1 min.", "r²SCAN single point, 8 runs: from 9 s (12 atoms, 6×6×6 k-mesh) to 57 s (36 atoms, 110 k-points, cell with vacuum) on 16 vCPUs (AMD EPYC), summing to 3.0 min.", "r²SCAN single point, 5 runs: from 10 s (12 atoms, 84 k-points) to 29 s (24 atoms, 16 k-points, cell with vacuum) on 4 vCPUs (AMD EPYC), summing to 91 s.", "r²SCAN single point with band energies, 2 runs (cell with vacuum): 25 s (36 atoms, 16 k-points, bands at 29 k-points) and 45 s (60 atoms, 12 k-points, bands at 20 k-points) on 16 vCPUs (AMD EPYC).", "r²SCAN single point with band energies, 2 runs (12 atoms, bands at 1 k-point): 7 s (36 k-points) and 9 s (48 k-points) on 4 vCPUs (AMD EPYC).", "HSE06 single point with band energies (12 atoms, 36 k-points, bands at 7 k-points): 18 s on 16 vCPUs (AMD EPYC).", "HSE06 single point, 3 runs (cell with vacuum): from 25 s (24 atoms, 6 k-points) to 60 s (24 atoms, 16 k-points) on 16 vCPUs (AMD EPYC), summing to 2.0 min.", "Together these used 5.5 vCPU-hours.", "These runs were for 3 cuts of its faces together."]}}